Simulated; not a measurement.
{"film": "Ru", "face": "Ru(10-11)", "precursor": "Ru(C2H5)Cp(CO)2", "co_reactants": ["NH3"], "abbreviations": {"CpH": "cyclopentadiene, C5H6", "Cp": "cyclopentadienyl, C5H5"}, "about": "A calculated cycle of thermal atomic layer deposition (ALD), in growth on one face of the film itself, so it says nothing of nucleation on another material. Its values are calculated, and use a measurement only where they say so. The precursor and the process may never have been tried, and volatility wasn't calculated. * marks an adsorbed species, (g) a gas and (s) a solid. Formulas show which atoms are joined, and no multiple bonds.", "caveat": "In rev-vdW-DF2's tests of this slab with Cl, CO and an adatom, a finer k-mesh than the energies' moved an energy of adsorption by up to 0.02 eV (1.0%), a wider cell (where the site was the same) by 0.008 eV (0.4%), and more held layers by 0.09 eV (4.8%), where the percentages are of those energies' mean size.", "series": ["Thermal ALD on Ru(10-11) with NH3, in which the metal's precursor changes", "Thermal ALD on Ru(10-11) from Ru(C2H5)Cp(CO)2, in which the co-reactant changes", "Thermal ALD from Ru(C2H5)Cp(CO)2 and NH3, in which the film or its face changes"], "conditions": "Ru(C2H5)Cp(CO)2 at 10 Pa for 2 s, then NH3 at 100 Pa for 10 s, each followed by 5 s in vacuum.", "method": {"slab": "The slab was cut from the crystal at rev-vdW-DF2's lattice (a = 2.711, c = 4.276 Å), and is 6.5 Å thick, with its lowest 50% of atoms held. In rev-vdW-DF2 its surface energy is 10% above that of the lowest face that was tried, (0001).", "dft": "Plane-wave PAW DFT in our DFT code. Each adsorbed fragment and each step was calculated alone on a slab about 11 to 14 Å wide. Learned potentials proposed poses and paths, and rev-vdW-DF2 gave the structures and the adsorbates' harmonic vibrations. r²SCAN+rVV10, optB88-vdW and RPBE are single points on those. optB88-vdW is close kin to rev-vdW-DF2, so their agreement shows little. RPBE has no dispersion, and can leave a molecule unbound on those structures, which acts as a false barrier to its landing, so its kinetics means little for bulky precursors.", "network": "The steps were listed by rule: the loss of each ligand, the scissions of small fragments, chosen transfers of H and of ligands, and the ways to volatile products. A step outside that list may be faster. A metal complex or silane that any of our cycles doses is taken only in the pose in which it lands, even where a step makes it on the face. Some have a form that is lower by 0.2 to about 2 eV, so such a step can be far too slow. A larger ligand breaks down only by the one or two routes that a rough search with the learned potential PET-MAD found easiest, and takes H in one order. That choice matters: for one Ru precursor, adding other cycles' carbon fragments cut the growth 7 to 600 times, and the precursor's own deposition thousands of times.", "rates": "Harmonic transition-state theory, on the adsorbates' own modes less a saddle's lowest, with those under 50 cm⁻¹ raised to that, and ideal gases with their full entropy. There's no tunnelling, and equivalent paths count once. Diffusion and a molecule's landing in its adsorbed state are assumed to have no barrier. An atom joins or leaves a solid, with no barrier, as a bare adatom. On a flat face a lone one usually lies well above the solid, so the last ligand may leave more easily at a real step or island. A metal atom can also do so with one of the face's O, as at a kink, and in a further run with one halogen. Either can give etching, which may or may not be real. Where DFT's layers of a compound film's own elements, or of Al or Zn, gather into islands, atoms also pass straight between those and the solids, which can speed etching as well as growth, though a step's values are a lone adatom's. Other atoms first have to leave theirs.", "simulation": "Our own mean-field rate equations, with 15 sites a nm² and nothing fitted to measurements, ran from the clean face for up to 100 cycles. Residues can go on building up for thousands, so even a growth that isn't marked as still changing may later fall, or stop. By-products never return, one with a metal, Si or B but no C or H leaves no faster than its vapour pressure in that functional allows (where it isn't also a reactant, and the calculated solids and 100 Pa of O2 can make it up; RPBE's is often many powers of ten above the others', and can give false etching), and the face keeps its structure. In a cycle, residues stay on top and block the face, and a solid that their chemical potentials favour is only noted. The precursor was also run by itself, on the steps that all its cycles on this face share, and once more with its metal's carbides, nitrides, oxides and phosphides free to grow and one atomic layer of the film within reach. Any carbon of its own can also become graphite, with no barrier, in a third such run, and in no other. In those three its own O, and its N except on a nitride, are crowded as its other fragments are. No other solid has a surface of its own, so the model can miss the growth of an oxide that ends a real window. The cycles ended sooner only where they repeated exactly, or were very slow to integrate. Any others are marked as still changing if their deposit varied by over 5% plus 0.005 atoms a nm² in the last 30, unless they swing. A swing's mean can depend on the time steps. Bare foreign adatoms that are under 1e-20 a site name no solid, unless the face also holds islands of them, or bare carbon chains.", "crowding": "A fragment's binding weakens as in DFT's layers of it, or of one with the same two or more atoms other than H, and steeply beyond the densest, which a small cell can make too sharp for a large ligand. Any other, and NH3, is raised by the layer's spreading pressure times its van der Waals footprint, and if it's volatile by at most its binding. Any attraction in DFT's layers is left out, unless single atoms gather into islands. A gas with a calculated vapour pressure counts as volatile above 1e-4 Pa, a sharp switch that can itself start or stop the growth. Only this cycle's own layers lend their curves, so another cycle on this face may crowd the same fragment differently. A molecule that may lie on top of the layer takes almost no room, so one that evaporates slowly can pile up past a layer. A metal complex's saddle is raised as its reactants are, and any other by the mean of its two sides. There are no hydrogen bonds between unlike species, so NH3 and H2O are hindered too much. In 5678 of our rev-vdW-DF2 calculations of a fragment or a saddle in a layer of another, made after this rule was chosen, the mean rise was 0.52 eV, and 0.80 eV by this rule, whose mean error was 0.50 eV (77% of the rises' mean size). 40% of those layers were of O, CO, Cl or F, and 75% on pure metals. A full layer can jam, since a step's products need their whole size in it, which can give a false lack of growth. Growth can be very sensitive to those sizes: making one residue 7% smaller cut one cycle's a hundredfold, and giving fragments that differ only in H their own sizes, in place of one, moved some onsets by over 200 K, in several functionals alike. The model also assumes that H crowds only H, that bare metal atoms crowd only each other, that a co-reactant's own O, N, halogen, Si, B, Al or Zn species crowd only each other (but for O beside a halide or oxide precursor), and that all the rest crowd each other. In DFT's layers those groups do crowd each other. The assumption stands in for a real layer's defects and for reactions on top of it, so the groups' amounts can add up to more than a real face holds. One further run has a single group. Where a layer was calculated in two cells, and its lone fragment binds more strongly in the wider one than in the narrower, that gain is left out, as is any smaller repulsion."}, "checks_against_measurements": ["This model missed our pass mark against published processes (70% of each outcome right, and temperatures within 50 K, better than guessing their median and 75% in order). So did an earlier version, whose cases guided its changes. It ran at its own doses, on flat faces, and is fitted to no case, but wasn't built blind to any. Growth counted, self-limited or not, at any temperature that the paper tried, unless one foreign solid stayed favoured. The figures are rev-vdW-DF2's. Its new cases are too few for a pass. Of 6 processes that grew the metal, it grew it in 3, but all of those are just old cases with one more dose. In 6 that grew an oxide or a nitride, it grew no metal, but nothing else either. For 7 precursors, its temperatures of decomposition were a mean 219 K from the published ones (42% of the absolute temperature; +162 K with its sign), or 120 K (23%; +40 K) if their carbon can become graphite, against 85 K for guessing their median. Many of the published ones are only upper bounds, and one is disputed. On the old cases, which are no test of the changes, it grew the metal in 19 of the 24 that did (RPBE in 4, and rev-vdW-DF2 in 2 if every adsorbate crowds every other), and wrongly in 3 of the 11 that didn't. It was off by 78 K (16%; +58 K) in 18 lowest reported temperatures of growth, against 47 K for guessing, and by 267 K (50%; +255 K) in 8 of decomposition, or 126 K (24%; +37 K) with graphite, against 86 K. Temperatures outside 50 to 650 °C count as those ends, and without graphite 9 of the 15 precursors didn't decompose below 650 °C. Most of the processes that grew the metal burn the ligands of Ru, Rh or Ir, and none confirms the model's growth from a chloride, or of a silicide or an aluminide.", "The model also missed our pass mark on published processes for Co, Cu, Ni, Pt, W and four nitrides, with no silicide or aluminide among them. They were listed beforehand, but the model was then changed after runs on closely related cycles, and a few weren't calculated. In rev-vdW-DF2 it grew the metal in 13 of 15 that did (7 if every adsorbate crowds every other, and 4 in RPBE), though two of those were only a Cu precursor's own decomposition. The count stayed at 13 until more of nitrogen's steps were added, which made it 14, but that came after these results had been seen, so the gain is no test. It grew the metal in just 2 of 12 more that had been set aside as poorer tests. It grew a conducting nitride in 2 of 10 that did, and only from 450 °C. Of 28 that gave an oxide, another nitride or nothing, it wrongly grew the conductor in 11 (4 with that crowding), and nothing in 14. With O₂ or O₃ as the only co-reactant, all 12 processes of Co, Cu, Ni and W really gave oxides, but it gave the metal in 7. It was off by a mean 122 K (23% of the absolute temperature; +89 K with its sign) in 11 lowest reported temperatures of growth, most of all on the nitrides, against 79 K for guessing their median. In 11 temperatures of decomposition, many only bounds and none on Cu or Ni, it was off by 264 K (51%; +264 K), or 135 K (26%; +84 K) with graphite, against 66 K. Those figures count as 650 °C the 2 that didn't grow below that, and the 7 that didn't decompose (1 with graphite).", "Against the tabulated enthalpies of 26 whole reactions of 12 precursors (halides, carbonyls and RuO₄), for each molecule of precursor, the mean absolute error was 1.57 eV (47% of the mean size) in rev-vdW-DF2, 1.59 (47%) in r²SCAN+rVV10, 1.94 (57%) in optB88-vdW and 1.76 (52%) in RPBE. Every one was too far uphill in every method, so the methods' spread doesn't show this error. VASP repeated three of them in all but RPBE, and was a further 0.05 to 0.36 eV uphill (2% to 13% of the error). In rev-vdW-DF2, 93 differences between them of over 0.3 eV (5.1 on average) were 15% off, and 95% had the right sign. So rev-vdW-DF2 missed our pass mark (0.5 eV and 15%). For 3 that burn two precursors' ligands, the mean absolute error was 5.53 eV (8.9% of the mean size) in rev-vdW-DF2, 4.46 (7.1%) in r²SCAN+rVV10, 5.67 (9.1%) in optB88-vdW and 4.88 (7.8%) in RPBE. So rev-vdW-DF2 missed our pass mark (the same).", "Against 15 barriers of small molecules on Ru, Rh, Ir and NiAl, derived from measurements (three are those of functionals that match molecular beams, one of them RPBE), the mean absolute error was 0.41 eV (46% of the mean size) in rev-vdW-DF2, 0.50 (55%) in r²SCAN+rVV10, 0.35 (39%) in optB88-vdW and 0.16 (18%) in RPBE. On average rev-vdW-DF2 put the 7 from the gas 0.56 eV (77%) too low, the 5 splittings on the surface 0.29 eV (31%) too low and the 3 recombinations 0.28 eV (22%) too high. In rev-vdW-DF2, 29 differences between them of over 0.2 eV (0.87 on average) were 58% off, and 86% had the right sign. So rev-vdW-DF2 missed our pass mark (0.2 eV and 25%, with differences under 50% off and 85% right in sign). RPBE met it. Trends between faces are barely tested. No measured case had a halogen, a precursor or a large ligand, or was on Mo or a silicide.", "Against 9 binding energies of H, O and small molecules on Ru, Rh and Ir, derived from measurements, the mean absolute error was 0.33 eV (29% of the mean size) in rev-vdW-DF2, 0.49 (43%) in r²SCAN+rVV10, 0.33 (29%) in optB88-vdW and 0.29 (25%) in RPBE. In rev-vdW-DF2, all of them were too strong. RPBE's error is mostly that of NH₃ and two alkanes, which it binds too weakly or not at all. In rev-vdW-DF2, 7 differences between them of over 0.2 eV (0.61 on average) were 25% off, and 100% had the right sign. So rev-vdW-DF2 missed our pass mark (0.2 eV and 25%, with differences under 50% off and 85% right in sign). Trends between faces are barely tested. No measured case had a halogen, a precursor or a large ligand, or was on Mo or a compound."], "this_network": {"fragments": 90, "steps": {"with a saddle": 138, "with no saddle on their lowest proposed path": 1, "with an estimated top": 3}, "layers": 19}, "how_steps_are_given": "Each functional's list is the reaction energy and the barrier (electronic, in eV), and log10 of the rate constant per second at 200, 300 and 400 °C. All are for the bare face, and count from reactants that lie apart, so crowding changes them. A rate is the constant times each reactant's coverage, and a landing's is for one site at its dose's pressure. The bonds and the prefactor are rev-vdW-DF2's, and the prefactor goes with the electronic barrier at 300 °C. The lists of fastest steps rank only scissions, chosen transfers and desorption, and not additions or most other reverse steps, which may be faster.", "cycle": {"simulation": "rev-vdW-DF2's at 400 °C", "outcome": "self-limited growth", "its last cycle's balance for each Ru atom, to two figures, without traces but with side reactions, which an endless supply of gas can make huge": "Ru(C2H5)Cp(CO)2(g) + 150 NH3(g) → Ru(s) + 0.95 C2H4(g) + 5.1 HCN(g) + 2 CO(g) + 220 H2(g) + 72 N2(g)", "route": "One closed route along that cycle's net flows, for one unit of Ru. Others run beside it, so its net reaction needn't be the balance.", "net": {"reaction": "Ru(C2H5)Cp(CO)2(g) + 5 NH3(g) → Ru(s) + C2H4(g) + 5 HCN(g) + 2 CO(g) + 8 H2(g)", "electronic energy, and free energy at 200, 300 and 400 °C with each gas at 1 bar, in eV": {"rev-vdW-DF2": [12.71, 4.13, 2.76, 1.38], "r²SCAN+rVV10": [14.14, 5.56, 4.2, 2.81], "optB88-vdW": [12.11, 3.53, 2.17, 0.78], "RPBE": [11.76, 3.18, 1.81, 0.43]}, "agreement": "The functionals agree on the sign at 300 °C, where they differ by up to 2.39 eV, or 87% of its mean size.", "by_other_methods": {"about": "Enthalpy at 298 K, partly from measurement. The gases and the solid's free atoms are in each method, in Gaussians, with rev-vdW-DF2's vibrations. The atoms condense by their elements' measured enthalpies of sublimation (CRC Handbook, 2000), and a compound forms from its elements in rev-vdW-DF2. It has no spin–orbit coupling, whose lowering of a heavy atom would put deposition further downhill. No rate or simulation uses it. Against the tabulated enthalpies of 12 reductions of gaseous halides and oxides by H₂, the mean absolute error was 0.46 eV (20% of the mean size) in ωB97M-V, 0.55 (23%) in ωB97M(2) and 0.35 (15%) in CCSD(T). So ωB97M-V missed our pass mark (0.5 eV and 15%). On the 26 reactions by which the slabs' methods were checked, the mean absolute error was 0.72 eV (21% of the mean size) in ωB97M-V, 0.85 (25%) in ωB97M(2) and 0.32 (9.4%) in CCSD(T). On the 3 that burn ligands, the mean absolute error was 1.68 eV (2.7% of the mean size) in ωB97M-V, 1.68 (2.7%) in ωB97M(2) and 0.32 (2.1%) in CCSD(T) (on the 1 that gave a value). No scored case had Rh or Ir.", "enthalpy_at_25_°C_eV": {"CCSD(T)": 9.7, "ωB97M-V": 9.96, "ωB97M(2)": 10.37}}}, "doses": [{"dose": "Ru(C2H5)Cp(CO)2", "sum": "Ru(C2H5)Cp(CO)2(g) + C* → Ru(s) + 3/2 CCHCHC* + C2H4(g) + 2 CO(g) + 3/2 H2(g)", "steps": [{"step": "Ru(C2H5)Cp(CO)2(g) → Ru(C2H5)Cp(CO)2*", "rev-vdW-DF2": [-3.6, 0.0, 3.7, 3.7, 3.6], "r²SCAN+rVV10": [-4.15, 0.0, 3.7, 3.7, 3.6], "optB88-vdW": [-3.28, 0.0, 3.7, 3.7, 3.6], "RPBE": [-0.73, 0.0, 3.7, 3.5, 2.5]}, {"step": "Ru(C2H5)Cp(CO)2* → Ru(cyclo[CCHCHCHCH])(C2H5)(CO)2* + H*", "rev-vdW-DF2": [-1.54, 0.13, 13.0, 13.1, 13.1], "r²SCAN+rVV10": [-1.69, 0.07, 13.0, 13.1, 13.1], "optB88-vdW": [-1.5, 0.23, 12.3, 12.5, 12.6], "RPBE": [-1.41, 0.28, 11.7, 12.0, 12.2], "bonds_at_the_saddle": "C–H 1.54 Å", "log10_prefactor": 14.3}, {"step": "Ru(cyclo[CCHCHCHCH])(C2H5)(CO)2* → Ru(C2H5)(CO)2* + cyclo[CCHCHCHCH]*", "rev-vdW-DF2": [0.03, 0.88, 5.0, 6.6, 7.8], "r²SCAN+rVV10": [-0.05, 0.95, 4.2, 6.0, 7.2], "optB88-vdW": [0.13, 0.83, 5.5, 7.1, 8.2], "RPBE": [0.0, 0.63, 7.6, 8.8, 9.6], "bonds_at_the_saddle": "Ru–C 3.21 Å", "log10_prefactor": 14.3}, {"step": "Ru(C2H5)(CO)2* → Ru(C2H5)(CO)* + CO*", "rev-vdW-DF2": [-0.13, 0.09, 11.9, 12.0, 12.2], "r²SCAN+rVV10": [-0.07, 0.12, 11.6, 11.8, 11.9], "optB88-vdW": [-0.09, 0.07, 12.2, 12.3, 12.4], "RPBE": [-0.21, 0.01, 12.8, 12.8, 12.8], "bonds_at_the_saddle": "Ru–C 2.79 Å", "log10_prefactor": 12.9}, {"step": "cyclo[CCHCHCHCH]* → CHCHCHCCH*", "rev-vdW-DF2": [-0.46, 0.46, 8.4, 9.3, 9.8], "r²SCAN+rVV10": [-0.54, 0.48, 8.2, 9.1, 9.7], "optB88-vdW": [-0.4, 0.49, 8.1, 9.0, 9.6], "RPBE": [-0.42, 0.47, 8.4, 9.2, 9.8], "bonds_at_the_saddle": "C–C 1.89 Å", "log10_prefactor": 13.3}, {"step": "Ru(C2H5)(CO)* → Ru(C2H5)* + CO*", "rev-vdW-DF2": [-0.28, 0.07, 12.1, 12.3, 12.5], "r²SCAN+rVV10": [-0.21, 0.11, 11.7, 11.9, 12.1], "optB88-vdW": [-0.36, 0.0, 13.0, 13.1, 13.1], "RPBE": [-0.51, 0.0, 13.0, 13.1, 13.1], "bonds_at_the_saddle": "Ru–C 2.53 Å", "log10_prefactor": 12.9}, {"step": "CHCHCHCCH* → CHCCHCHC* + H*", "rev-vdW-DF2": [-0.4, 0.37, 10.4, 10.9, 11.3], "r²SCAN+rVV10": [-0.46, 0.38, 10.2, 10.8, 11.2], "optB88-vdW": [-0.36, 0.38, 10.2, 10.8, 11.2], "RPBE": [-0.41, 0.36, 10.4, 11.0, 11.4], "bonds_at_the_saddle": "C–H 1.61 Å", "log10_prefactor": 14.2}, {"step": "CHCCHCHC* → CCHCHC* + CH*", "rev-vdW-DF2": [-1.01, 0.57, 7.2, 8.2, 9.0], "r²SCAN+rVV10": [-1.15, 0.56, 7.3, 8.3, 9.0], "optB88-vdW": [-0.9, 0.65, 6.3, 7.5, 8.3], "RPBE": [-0.92, 0.62, 6.7, 7.8, 8.5], "bonds_at_the_saddle": "C–C 1.89 Å", "log10_prefactor": 13.2}, {"step": "Ru(C2H5)* → Ru(C2H4)* + H*", "rev-vdW-DF2": [-0.32, 0.28, 10.3, 10.7, 10.9], "r²SCAN+rVV10": [-0.42, 0.25, 10.6, 10.9, 11.1], "optB88-vdW": [-0.24, 0.37, 9.3, 9.9, 10.2], "RPBE": [-0.1, 0.43, 8.7, 9.3, 9.8], "bonds_at_the_saddle": "C–H 1.56 Å", "log10_prefactor": 13.1}, {"step": "Ru(C2H4)* → Ru* + C2H4*", "note": "Its top is the highest of several saddles.", "rev-vdW-DF2": [-0.1, 0.36, 8.7, 9.3, 9.7], "r²SCAN+rVV10": [-0.11, 0.33, 9.1, 9.5, 9.9], "optB88-vdW": [-0.01, 0.44, 7.9, 8.6, 9.0], "RPBE": [0.25, 0.7, 5.1, 6.3, 7.1], "bonds_at_the_saddle": "Ru–C 2.23 Å", "log10_prefactor": 12.4}, {"step": "C2H4* → C2H4(g)", "rev-vdW-DF2": [1.64, 1.64, -0.6, 2.4, 4.5], "r²SCAN+rVV10": [1.9, 1.9, -3.4, 0.1, 2.6], "optB88-vdW": [1.51, 1.51, 0.8, 3.6, 5.5], "RPBE": [0.77, 0.77, 8.6, 10.1, 11.0], "log10_prefactor": 16.9}, {"step": "CO* → CO(g)", "times": "2", "rev-vdW-DF2": [2.19, 2.19, -6.9, -2.9, -0.2], "r²SCAN+rVV10": [2.37, 2.37, -8.8, -4.5, -1.5], "optB88-vdW": [2.07, 2.07, -5.6, -1.8, 0.7], "RPBE": [1.63, 1.63, -0.9, 2.0, 4.0], "log10_prefactor": 16.3}, {"step": "CH* + C* → CHC*", "rev-vdW-DF2": [1.05, 1.58, -3.8, -0.8, 1.3], "r²SCAN+rVV10": [1.2, 1.72, -5.2, -2.0, 0.2], "optB88-vdW": [0.97, 1.55, -3.5, -0.6, 1.4], "RPBE": [0.96, 1.52, -3.1, -0.3, 1.7], "bonds_at_the_saddle": "C–C 1.92 Å", "log10_prefactor": 13.1}, {"step": "2 CHC* → CCHCHC*", "times": "1/2", "rev-vdW-DF2": [-0.2, 1.27, -0.8, 1.6, 3.3], "r²SCAN+rVV10": [-0.11, 1.41, -2.3, 0.4, 2.2], "optB88-vdW": [-0.28, 1.22, -0.3, 2.0, 3.6], "RPBE": [-0.21, 1.32, -1.3, 1.1, 2.9], "bonds_at_the_saddle": "C–C 2.02 Å", "log10_prefactor": 12.8}, {"step": "2 H* → H2*, with no saddle by assumption", "times": "3/2", "note": "Many starts of H2* fell apart as they relaxed on the learned potential PET-MAD, so the simulation lets it split and rejoin with no saddle, beside any path that has one. DFT didn't test that.", "reaction_energy_eV": {"rev-vdW-DF2": 0.81, "r²SCAN+rVV10": 0.92, "optB88-vdW": 0.74, "RPBE": 0.74}}, {"step": "H2* → H2(g)", "times": "3/2", "rev-vdW-DF2": [0.53, 0.53, 9.0, 9.9, 10.5], "r²SCAN+rVV10": [0.68, 0.68, 7.4, 8.6, 9.4], "optB88-vdW": [0.47, 0.47, 9.6, 10.4, 10.9], "RPBE": [0.32, 0.32, 11.3, 11.8, 12.1], "log10_prefactor": 14.6}, {"step": "Ru* → Ru(s)", "reaction_energy_eV": {"rev-vdW-DF2": -0.82, "r²SCAN+rVV10": -0.86, "optB88-vdW": -0.75, "RPBE": -0.7}}]}, {"dose": "NH3", "sum": "3/2 CCHCHC* + 5 NH3(g) → 5 HCN(g) + 13/2 H2(g) + C*", "steps": [{"step": "CCHCHC* → 2 CHC*", "times": "3/2", "rev-vdW-DF2": [0.2, 1.47, -1.1, 1.5, 3.4], "r²SCAN+rVV10": [0.11, 1.52, -1.6, 1.1, 3.0], "optB88-vdW": [0.28, 1.5, -1.4, 1.2, 3.1], "RPBE": [0.21, 1.53, -1.7, 1.0, 2.9], "bonds_at_the_saddle": "C–C 2.02 Å", "log10_prefactor": 14.5}, {"step": "NH3(g) → NH3*", "times": "5", "rev-vdW-DF2": [-1.22, 0.0, 5.3, 5.2, 5.2], "r²SCAN+rVV10": [-1.32, 0.0, 5.3, 5.2, 5.2], "optB88-vdW": [-1.22, 0.0, 5.3, 5.2, 5.2], "RPBE": [-0.73, 0.0, 5.3, 5.2, 5.2]}, {"step": "CHC* → CH* + C*", "times": "3", "rev-vdW-DF2": [-1.05, 0.52, 7.7, 8.6, 9.2], "r²SCAN+rVV10": [-1.2, 0.52, 7.7, 8.6, 9.2], "optB88-vdW": [-0.97, 0.58, 7.0, 8.1, 8.8], "RPBE": [-0.96, 0.55, 7.3, 8.3, 9.0], "bonds_at_the_saddle": "C–C 1.92 Å", "log10_prefactor": 13.2}, {"step": "NH3* → NH2* + H*", "times": "5", "rev-vdW-DF2": [-0.46, 0.87, 4.3, 5.6, 6.5], "r²SCAN+rVV10": [-0.56, 0.86, 4.4, 5.7, 6.6], "optB88-vdW": [-0.41, 0.93, 3.6, 5.0, 6.1], "RPBE": [-0.27, 1.05, 2.3, 4.0, 5.2], "bonds_at_the_saddle": "N–H 1.40 Å", "log10_prefactor": 13.3}, {"step": "NH2* → NH* + H*", "times": "5", "rev-vdW-DF2": [-0.64, 0.71, 7.3, 8.4, 9.1], "r²SCAN+rVV10": [-0.74, 0.71, 7.3, 8.3, 9.1], "optB88-vdW": [-0.54, 0.81, 6.3, 7.5, 8.4], "RPBE": [-0.46, 0.83, 6.0, 7.3, 8.2], "bonds_at_the_saddle": "N–H 1.40 Å", "log10_prefactor": 14.6}, {"step": "CH* → C* + H*", "times": "3", "rev-vdW-DF2": [-0.12, 0.9, 5.1, 6.6, 7.6], "r²SCAN+rVV10": [-0.23, 0.88, 5.3, 6.8, 7.8], "optB88-vdW": [-0.03, 1.01, 4.0, 5.7, 6.8], "RPBE": [-0.03, 0.97, 4.4, 6.0, 7.1], "bonds_at_the_saddle": "C–H 1.47 Å", "log10_prefactor": 14.5}, {"step": "NH* → H* + N*", "times": "5", "rev-vdW-DF2": [-0.03, 1.23, 1.7, 3.8, 5.2], "r²SCAN+rVV10": [-0.09, 1.28, 1.2, 3.3, 4.8], "optB88-vdW": [0.03, 1.25, 1.4, 3.5, 5.0], "RPBE": [-0.01, 1.16, 2.4, 4.4, 5.7], "bonds_at_the_saddle": "N–H 1.52 Å", "log10_prefactor": 14.5}, {"step": "C* + N* → CN*", "times": "5", "rev-vdW-DF2": [0.94, 2.12, -9.3, -5.4, -2.7], "r²SCAN+rVV10": [1.04, 2.25, -10.7, -6.6, -3.6], "optB88-vdW": [0.81, 2.11, -9.2, -5.3, -2.6], "RPBE": [0.79, 2.06, -8.7, -4.9, -2.2], "bonds_at_the_saddle": "C–N 1.76 Å", "log10_prefactor": 13.2}, {"step": "CN* + H* → HCN*", "times": "5", "rev-vdW-DF2": [0.34, 0.84, 4.1, 5.6, 6.8], "r²SCAN+rVV10": [0.49, 0.92, 3.2, 5.0, 6.2], "optB88-vdW": [0.28, 0.84, 4.1, 5.7, 6.8], "RPBE": [0.34, 0.85, 4.0, 5.6, 6.7], "bonds_at_the_saddle": "C–H 1.44 Å", "log10_prefactor": 13.0}, {"step": "HCN* → HCN(g)", "times": "5", "rev-vdW-DF2": [2.44, 2.44, -8.7, -4.2, -1.1], "r²SCAN+rVV10": [2.66, 2.66, -11.1, -6.2, -2.8], "optB88-vdW": [2.3, 2.3, -7.2, -3.0, 0.0], "RPBE": [1.6, 1.6, 0.3, 3.2, 5.2], "log10_prefactor": 17.2}, {"step": "2 H* → H2*, with no saddle by assumption", "times": "13/2", "values": "as above"}, {"step": "H2* → H2(g)", "times": "13/2", "values": "as above"}]}]}, "competing_reactions": {"fastest_steps_of_each_reactant_and_ligand": {"Ru(C2H5)Cp(CO)2*": [{"step": "Ru(C2H5)Cp(CO)2* → Ru(cyclo[CCHCHCHCH])(C2H5)(CO)2* + H*", "values": "as above"}, {"step": "Ru(C2H5)Cp(CO)2* → Ru(C2H5)(CO)2* + (Cp)*", "note": "Its top is the highest of several saddles.", "rev-vdW-DF2": [-1.52, 0.24, 10.7, 11.1, 11.4], "r²SCAN+rVV10": [-1.71, 0.27, 10.5, 11.0, 11.3], "optB88-vdW": [-1.42, 0.24, 10.8, 11.2, 11.5], "RPBE": [-1.45, 0.28, 10.4, 10.9, 11.2], "bonds_at_the_saddle": "Ru–C 2.17 Å", "log10_prefactor": 13.3}, {"step": "Ru(C2H5)Cp(CO)2* → Ru(C2H5)Cp(CO)* + CO*", "rev-vdW-DF2": [0.4, 8.3, 9.1, 9.7], "r²SCAN+rVV10": [-1.3, 0.44, 7.9, 8.8, 9.5], "optB88-vdW": [0.25, 10.0, 10.5, 10.9], "RPBE": [-1.4, 0.18, 10.7, 11.1, 11.4], "bonds_at_the_saddle": "Ru–C 2.17 Å", "log10_prefactor": 12.7}, {"step": "Ru(C2H5)Cp(CO)2* → Ru(C2H5)Cp(CO)2(g)", "rev-vdW-DF2": [3.6, 3.6, -18.7, -11.9, -7.2], "r²SCAN+rVV10": [4.15, 4.15, -24.6, -16.8, -11.3], "optB88-vdW": [3.28, 3.28, -15.4, -9.2, -4.9], "RPBE": [0.73, 0.73, 11.8, 13.1, 13.1], "log10_prefactor": 19.7}], "NH3*": [{"step": "NH3* → NH2* + H*", "values": "as above"}, {"step": "NH3* → NH3(g)", "rev-vdW-DF2": [1.22, 1.22, 3.1, 5.1, 6.5], "r²SCAN+rVV10": [1.32, 1.32, 2.0, 4.2, 5.7], "optB88-vdW": [1.22, 1.22, 3.1, 5.1, 6.5], "RPBE": [0.73, 0.73, 8.3, 9.4, 10.2], "log10_prefactor": 15.8}, {"step": "NH3* + O* → NH2* + OH*", "rev-vdW-DF2": [0.13, 0.96, 2.7, 4.3, 5.4], "r²SCAN+rVV10": [0.05, 0.97, 2.6, 4.2, 5.3], "optB88-vdW": [0.14, 0.94, 3.0, 4.5, 5.6], "RPBE": [0.33, 1.02, 2.2, 3.8, 5.0], "bonds_at_the_saddle": "N–H 1.50 Å, H–O 1.08 Å", "log10_prefactor": 12.7}], "C2H5*": [{"step": "C2H5* → C2H4* + H*", "rev-vdW-DF2": [-0.48, 0.23, 11.5, 11.7, 11.9], "r²SCAN+rVV10": [-0.56, 0.21, 11.7, 11.8, 12.0], "optB88-vdW": [-0.41, 0.31, 10.6, 11.0, 11.3], "RPBE": [-0.31, 0.36, 10.1, 10.6, 10.9], "bonds_at_the_saddle": "C–H 1.52 Å", "log10_prefactor": 13.7}, {"step": "C2H5* → CH3CH* + H*", "rev-vdW-DF2": [-0.51, 0.26, 11.4, 11.7, 11.9], "r²SCAN+rVV10": [-0.56, 0.27, 11.3, 11.6, 11.9], "optB88-vdW": [-0.43, 0.32, 10.8, 11.2, 11.5], "RPBE": [-0.5, 0.28, 11.2, 11.5, 11.8], "bonds_at_the_saddle": "C–H 1.56 Å", "log10_prefactor": 14.0}, {"step": "C2H5* → CH2* + CH3*", "rev-vdW-DF2": [-0.52, 0.92, 4.0, 5.6, 6.8], "r²SCAN+rVV10": [-0.63, 0.98, 3.3, 5.1, 6.3], "optB88-vdW": [-0.39, 0.94, 3.8, 5.5, 6.6], "RPBE": [-0.31, 0.97, 3.4, 5.1, 6.4], "bonds_at_the_saddle": "C–C 2.05 Å", "log10_prefactor": 13.7}], "(Cp)*": [{"step": "(Cp)* → cyclo[CCHCHCHCH]* + H*", "rev-vdW-DF2": [0.01, 0.65, 7.5, 8.5, 9.2], "r²SCAN+rVV10": [-0.04, 0.68, 7.2, 8.2, 9.0], "optB88-vdW": [0.06, 0.69, 7.1, 8.1, 8.9], "RPBE": [0.04, 0.68, 7.2, 8.2, 9.0], "bonds_at_the_saddle": "C–H 1.65 Å", "log10_prefactor": 14.2}, {"step": "(Cp)* → CHCHCHCHCH*", "rev-vdW-DF2": [-0.06, 0.56, 7.4, 8.4, 9.1], "r²SCAN+rVV10": [-0.18, 0.58, 7.2, 8.2, 8.9], "optB88-vdW": [0.01, 0.6, 7.0, 8.1, 8.8], "RPBE": [-0.07, 0.58, 7.2, 8.2, 9.0], "bonds_at_the_saddle": "C–C 1.94 Å", "log10_prefactor": 13.3}], "CO*": [{"step": "CO* → C* + O*", "rev-vdW-DF2": [-0.78, 1.51, -3.3, -0.5, 1.4], "r²SCAN+rVV10": [-0.95, 1.5, -3.2, -0.5, 1.4], "optB88-vdW": [-0.69, 1.59, -4.1, -1.3, 0.8], "RPBE": [-0.52, 1.73, -5.6, -2.5, -0.3], "bonds_at_the_saddle": "C–O 1.76 Å", "log10_prefactor": 12.7}, {"step": "CO* → CO(g)", "values": "as above"}]}, "the_precursor_alone": {"about": "One dose and purge of the precursor on the clean face at 400 °C, in rev-vdW-DF2's simulation.", "gases_given_off_less_taken_up_per_nm2": {"H2(g)": 7.1, "CO(g)": 6.3, "Ru(C2H5)Cp(CO)2(g)": -3.1, "C2H4(g)": 2.1}, "left_on_each_nm2": {"CCHCHC*": 4.4, "C2*": 0.079}, "one_of_its_routes": "Ru(C2H5)Cp(CO)2(g) → Ru(s) + 5/4 CCHCHC* + C2H4(g) + 2 CO(g) + 7/4 H2(g)", "steps": [{"step": "Ru(C2H5)Cp(CO)2(g) → Ru(C2H5)Cp(CO)2*", "values": "as above"}, {"step": "Ru(C2H5)Cp(CO)2* → Ru(cyclo[CCHCHCHCH])(C2H5)(CO)2* + H*", "values": "as above"}, {"step": "Ru(cyclo[CCHCHCHCH])(C2H5)(CO)2* → Ru(C2H5)(CO)2* + cyclo[CCHCHCHCH]*", "values": "as above"}, {"step": "Ru(C2H5)(CO)2* → Ru(C2H5)(CO)* + CO*", "values": "as above"}, {"step": "cyclo[CCHCHCHCH]* → CHCHCHCCH*", "values": "as above"}, {"step": "Ru(C2H5)(CO)* → Ru(C2H5)* + CO*", "values": "as above"}, {"step": "CHCHCHCCH* → CHCCHCHC* + H*", "values": "as above"}, {"step": "CHCCHCHC* → CCHCHC* + CH*", "values": "as above"}, {"step": "Ru(C2H5)* → Ru(C2H4)* + H*", "values": "as above"}, {"step": "Ru(C2H4)* → Ru* + C2H4*", "values": "as above"}, {"step": "C2H4* → C2H4(g)", "values": "as above"}, {"step": "CO* → CO(g)", "times": "2", "values": "as above"}, {"step": "CH* → C* + H*", "times": "1/2", "values": "as above"}, {"step": "CH* + C* → CHC*", "times": "1/2", "values": "as above"}, {"step": "2 CHC* → CCHCHC*", "times": "1/4", "values": "as above"}, {"step": "2 H* → H2*, with no saddle by assumption", "times": "7/4", "values": "as above"}, {"step": "H2* → H2(g)", "times": "7/4", "values": "as above"}, {"step": "Ru* → Ru(s)", "values": "as above"}]}, "by_thermodynamics": {"about": "Each reactant's most favourable overall reaction by itself or with the film, whatever its rate, among the calculated solids and this network's gases, by rev-vdW-DF2's free energy at 300 °C.", "Ru(C2H5)Cp(CO)2": {"reaction": "Ru(C2H5)Cp(CO)2(g) → Ru(s) + 11/2 C(s) + CO2(g) + 5/2 CH4(g)", "electronic energy, and free energy at 200, 300 and 400 °C with each gas at 1 bar, in eV": {"rev-vdW-DF2": [-3.8, -5.16, -5.42, -5.66], "r²SCAN+rVV10": [-3.84, -5.2, -5.46, -5.7], "optB88-vdW": [-3.78, -5.14, -5.4, -5.64], "RPBE": [-3.04, -4.4, -4.66, -4.9]}, "agreement": "The functionals agree on the sign at 300 °C, where they differ by up to 0.80 eV, or 15% of its mean size."}, "NH3": {"reaction": "NH3(g) → 3/2 H2(g) + 1/2 N2(g)", "electronic energy, and free energy at 200, 300 and 400 °C with each gas at 1 bar, in eV": {"rev-vdW-DF2": [0.84, -0.01, -0.12, -0.24], "r²SCAN+rVV10": [0.99, 0.14, 0.03, -0.09], "optB88-vdW": [0.77, -0.08, -0.19, -0.31], "RPBE": [0.8, -0.05, -0.16, -0.28]}, "agreement": "The functionals disagree on the sign at 300 °C, where they differ by up to 0.22 eV, or 176% of its mean size."}}, "decomposition_in_the_gas": {"method": "Single points in Gaussian bases in our DFT code, on PBE0-D3(BJ) structures, for the single steps that a search with the learned potential OrbMol-v2 found likeliest. Saddles have transition-state theory's rates, and bonds that break without one a ceiling, from rejoining at every collision. The rates are for 10 Pa of the vapour in 100 Pa of N2, and are forward ones alone, so less is lost where the products rejoin. Surfaces, chains and routes of several steps aren't counted, and can be far faster. Against 5 measured rates of silanes' and aluminium alkyls' eliminations at high pressure, the rates were off by a mean factor of 18.1 in ωB97M-V, 19.8 in PBE0-D3(BJ) and 86.0 in r²SCAN-D4. As free-energy barriers, in ωB97M-V, 8 differences between them of over 0.2 eV (0.68 on average) were 29% off, and 100% had the right sign. So ωB97M-V missed our pass mark (tenfold, with differences under 50% off and 85% right in sign). No transition metal's rate was checked, nor the slowing at low pressure. These rates aren't in the simulation.", "Ru(C2H5)Cp(CO)2": {"fastest_at_400_°C": "Ru(C2H5)Cp(CO)2 → Ru(C2H5)Cp(CO) + CO", "doubts": ["Some of these results are doubtful; see the notes after them."], "log10 of a ceiling on the calculated channels' forward rate per second at 200, 300 and 400 °C": {"ωB97M-V": [3.2, 5.5, 6.3], "PBE0-D3(BJ)": [0.2, 3.3, 5.4], "r²SCAN-D4": [-1.3, 2.2, 4.7], "ωB97M(2)": [2.0, 4.7, 6.1], "CCSD(T)": [2.4, 5.0, 6.2]}, "notes_on_the_results": {"doubts": ["In Ru(C2H5)Cp(CO) a C–H bond fills the empty site, and has to be displaced for the products to rejoin, so the ceiling may be far too high."]}}, "NH3": {"fastest_at_400_°C": "NH3 → NH2 + H", "log10 of a ceiling on the calculated channels' forward rate per second at 200, 300 and 400 °C": {"ωB97M-V": [-38.2, -29.6, -23.6], "PBE0-D3(BJ)": [-36.8, -28.6, -22.7], "r²SCAN-D4": [-36.3, -28.1, -22.3], "ωB97M(2)": [-38.4, -29.8, -23.8], "CCSD(T)": [-37.9, -29.4, -23.5]}}}}, "simulated_growth": {"about": "Simulated every 25 °C. Growth is the metal's atoms a nm² in the last cycle, and counts from 0.15. It's unlimited, as in chemical vapour deposition, if it's over 30 or if a dose of the precursor by itself still deposits over a quarter as much after 200 to 1,900 s of it, on the shared steps, which lack any traps or routes that this cycle's add. That deposit may then still be changing, by tenfold or more. What one reactant deposits otherwise is named at about that share, and etching is a net loss of the metal. Such rates assume an endless supply of gas. Self-limited growth needn't be saturated, since the cycle may clear the residues that stop a reactant by itself. A window is where growth is self-limited, the metal's share of the deposit is within 9 at.% of the film's, the precursor doesn't go on depositing with its residues, and no foreign solid is named. One is named only if it's favoured at the end of every dose (in unlimited growth, of the precursor's), among the elements and the incomplete set of compounds, nearly all binary, that were calculated. The face also has to hold over one atom a nm² of each of its foreign elements, even if only in whole ligands, so a solid may be favoured within a window too. Of several, the one that gains most for each of its atoms is named, though another may be more stable. Where the cycles swing, and no solid passes that test in all of them, one that passes it in over half of them is named. All four functionals put every checked deposition from a halide, a carbonyl or RuO4 too far uphill, by about half of its enthalpy's mean size, so a lack of growth, or etching, may be false even where they agree.", "doubt": "The precursor's carbon has no sink in the model's main runs, so any that stays shuts the face, and limits the growth by assumption. A lack of deposition by the precursor alone, or a window's upper end, is therefore no sign that it's stable. In the other limit, if its carbon can also become graphite with no barrier, which may be too easy, the precursor alone first goes on depositing at 325 °C in rev-vdW-DF2. Only bare C atoms and chains become graphite, so any other fragments can jam the face, and delay that by over 100 K. Whether rev-vdW-DF2 has a window rests on which adsorbates are assumed to crowd each other.", "rev-vdW-DF2": {"outcomes": {"50 to 350 °C": "no growth of Ru, with solid C favoured", "375 °C": "self-limited growth, with solid C favoured", "400 to 650 °C": "self-limited growth"}, "°C": [100, 150, 200, 250, 300, 350, 400], "Ru in a cycle": [0, 0, 0, 0, 0, 0.008, 2.6], "Ru from the precursor alone, with no sink for its carbon": [0, 0, 0, 0, 0, 0, 0], "Ru from the precursor alone, if its residues can form solids, and its carbon graphite, with no barrier": [0, 0, 0, 0, 0.026, 4.5, 6.3], "C left in broken ligands by its first dose": [12, 17, 17, 18, 18, 18, 18], "at_350_°C_where_the_cycles_give_no_growth": {"left_on_each_nm2": {"N*": 6.2, "CCHCHC*": 4.4}, "most_limiting_step": "C* + N* → CN*, in the dose and purge of NH3. Its barrier on the bare face is 2.12 eV. Made ten times faster both ways, it raises the growth a few cycles later from 0.008 to 1.1, the most of 22 tried that pile up no residue. Over the last 20 of 200 more cycles the mean growth is 1.1 with that haste, and 0.008 without."}}, "r²SCAN+rVV10": {"outcomes": {"50 to 350 °C": "no growth of Ru, with solid C favoured", "375 to 400 °C": "self-limited growth, with solid C favoured", "425 to 650 °C": "self-limited growth"}, "°C": [100, 150, 200, 250, 300, 350, 400], "Ru in a cycle": [0, 0, 0, 0, 0, 0, 1.5], "Ru from the precursor alone, with no sink for its carbon": [0, 0, 0, 0, 0, 0, 0], "Ru from the precursor alone, if its residues can form solids, and its carbon graphite, with no barrier": [0, 0, 0, 0, 0, 0.3, 4.6], "C left in broken ligands by its first dose": [10, 16, 17, 17, 18, 18, 18], "at_350_°C_where_the_cycles_give_no_growth": {"left_on_each_nm2": {"N*": 8.1, "CCHCHC*": 4.5}, "most_limiting_step": "C* + N* → CN*, in the dose and purge of NH3. Its barrier on the bare face is 2.25 eV. Made ten times faster both ways, it raises the growth a few cycles later from 0.002 to 0.12, the most of 26 tried that pile up no residue. Over the last 20 of 200 more cycles the mean growth is 0.12 with that haste, and 0.002 without."}}, "optB88-vdW": {"outcomes": {"50 to 375 °C": "no growth of Ru, with solid C favoured", "400 °C": "self-limited growth, with solid C favoured", "425 to 650 °C": "self-limited growth"}, "°C": [100, 150, 200, 250, 300, 350, 400], "Ru in a cycle": [0, 0, 0, 0, 0, 0, 2.7], "Ru from the precursor alone, with no sink for its carbon": [0, 0, 0, 0, 0, 0, 0], "Ru from the precursor alone, if its residues can form solids, and its carbon graphite, with no barrier": [0, 0, 0, 0, 0.01, 4.5, 5.7], "C left in broken ligands by its first dose": [12, 17, 17, 18, 18, 18, 18], "at_375_°C_where_the_cycles_give_no_growth": {"left_on_each_nm2": {"N*": 4.5, "CCHCHC*": 4.4}, "most_limiting_step": "C* + N* → CN*, in the dose and purge of NH3. Its barrier on the bare face is 2.11 eV. Made ten times faster both ways, it raises the growth a few cycles later from 0.0078 to 2.7, the most of 25 tried that pile up no residue. Over the last 20 of 200 more cycles the mean growth is 2.7 with that haste, and 0.0078 without."}}, "RPBE": {"outcomes": {"50 to 325 °C": "no growth of Ru, with solid C favoured", "350 to 650 °C": "no growth of Ru"}, "°C": [100, 150, 200, 250, 300, 350, 400], "Ru in a cycle": [0, 0, 0, 0, 0.0054, 0.011, 0.019], "Ru from the precursor alone, with no sink for its carbon": [0, 0, 0, 0, 0, 0, 0], "Ru from the precursor alone, if its residues can form solids, and its carbon graphite, with no barrier": [0.018, 0.014, 0.012, 0.012, 0.013, 0.011, 0.011], "C left in broken ligands by its first dose": [6.4, 6.3, 7.6, 7.2, 4.8, 3.4, 3.2], "at_400_°C_where_the_cycles_give_no_growth": {"left_on_each_nm2": {"N*": 4.0, "C*": 3.8}, "most_limiting_step": "Ru(C2H5)Cp(CO)2* → Ru(cyclo[CCHCHCHCH])(C2H5)(CO)2* + H*, in the dose and purge of Ru(C2H5)Cp(CO)2. Its barrier on the bare face is 0.28 eV. Made ten times faster both ways, it raises the growth a few cycles later from 0.019 to 0.048, the most of 30 tried that pile up no residue. Over the last 20 of 200 more cycles the mean growth is 0.048 with that haste, and 0.019 without."}}, "rev-vdW-DF2, if every adsorbate crowds every other": {"50 to 575 °C": "no growth of Ru, with solid C favoured", "600 to 650 °C": "self-limited growth, with solid C favoured"}}, "one_simulated_cycle": {"about": "Cycle 3 of rev-vdW-DF2's simulation at 400 °C, on each nm². Only the largest amounts are given.", "doses": [{"dose": "Ru(C2H5)Cp(CO)2", "gases_given_off_less_taken_up": {"CO(g)": 5.3, "H2(g)": 3.8, "Ru(C2H5)Cp(CO)2(g)": -2.6, "C2H4(g)": 2.5, "N2(g)": 0.15, "HCN(g)": 0.0082}, "left_after_its_purge": {"CCHCHC*": 4.4, "N*": 4.3, "C2*": 0.081}}, {"dose": "NH3", "gases_given_off_less_taken_up": {"H2(g)": 590, "NH3(g)": -390, "N2(g)": 190, "HCN(g)": 14}, "left_after_its_purge": {"N*": 4.6, "C*": 4.2}}]}, "simulated_window_up_to_400_°C": {"rev-vdW-DF2": "400 °C", "r²SCAN+rVV10": "none", "optB88-vdW": "none", "RPBE": "none", "agreement": "The functionals disagree on whether there is one.", "rev-vdW-DF2, if every adsorbate crowds every other": "none", "what the precursor's own deposition leaves of each window if its carbon can also become graphite with no barrier": {"rev-vdW-DF2": "none"}, "caveat": "Within rev-vdW-DF2's window, a long dose of the precursor by itself favours solid C. It might go on decomposing on that solid, which the model can't show, so a real window may end far lower.", "solids_within_a_cycle": "At 400 °C rev-vdW-DF2 favours solid C after Ru(C2H5)Cp(CO)2, by 0.84 eV an atom. The model keeps such atoms on top, for another dose to remove, so a real film may be less pure, or that solid.", "self-limited growth, without the window's other conditions": {"rev-vdW-DF2": "375 to 400 °C", "r²SCAN+rVV10": "375 to 400 °C", "optB88-vdW": "400 °C", "RPBE": "none"}}}